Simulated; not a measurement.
{"formula": "C13H18N8", "space_group": "P-1", "property": "relaxed structure and formation energy", "method": {"name": "r²SCAN+rVV10", "program": "dft", "known_error": "On molecular and organic crystals with hydrogen in our tests, none with a Hubbard U, it put 14 formation energies 0.1 eV per atom below their measured enthalpies, and made volumes 5% too small, on average. Its competing phases and elements may have used any of our builds. Put on one zero, their energies agreed within 0.13 meV per atom in nine of ten, but about one magnetic run in fifty ended in another state."}, "notes": ["The hull is built from a list of measured and predicted phases of these elements, in the same method. Most of those were relaxed by a learned potential and then loosely by DFT, which in a few left the potential's cell as it was.", "The formation energy leaves out zero-point energy, which matters with so much hydrogen, and in our tests those of compounds rich in N–H bonds lay 0.06 to 0.19 eV per atom below their measured enthalpies.", "The cohesive energy is relative to free atoms, and not to free molecules.", "An organic compound can lie far above the hull and still keep, since its bonds change only over high barriers.", "The groups are judged by their atoms' distances, and leave out bonds to metals.", "A label such as C1 counts that element's sites, in the structure's order.", "The formation energy is relative to graphite, H₂ molecules and N₂ molecules.", "Our list of phases has no other structure of this formula, so none was compared.", "In a crystal of molecules, the gap in r²SCAN+rVV10 was typically 35 to 45% narrower than by G₀W₀ in our tests."], "values": {"formation_energy_eV_per_atom": -0.068, "energy_above_hull_meV_per_atom": 164, "cohesive_energy_eV_per_atom": 4.7, "band_gap_eV": 3.22, "gap_is_direct": false, "least_direct_gap_eV": 3.3, "density_g_per_cm3": 1.43, "volume_Å3_per_atom": 8.5, "magnetic_order": "none", "covalent_groups_of_non_metals_per_formula_unit": {"C13H18N8": 1}, "dimensions_of_bonding": 0, "is_polar": false, "nearest_neighbours_Å": {"H–N": 1.0, "C–H": 1.08, "C–N": 1.29}, "neighbours": {"C1": "2 N at 1.32 and 1.33 Å (127° apart) and 1 C at 1.51 Å", "C2, C3 and C8": "3 H at 1.09 Å and 1 C at 1.48 to 1.53 Å", "C4 and C7": "3 N at 1.34 to 1.36 Å", "C5": "2 H at 1.09 Å (107° apart), 1 N at 1.44 Å and 1 C at 1.51 Å (N–C–C 113°)", "C6 and C10": "1 H at 1.08 Å, 1 C at 1.37 Å and 1 N at 1.37 to 1.38 Å (C–C–N 106 to 110°)", "C9": "1 N at 1.51 Å and 3 C (1 at 1.52, 1 at 1.53 and 1 at 1.54 Å)", "C11": "1 H at 1.08 Å and 2 N at 1.32 and 1.35 Å (N–C–N 112°)", "C12": "1 N at 1.29 Å and 2 C at 1.48 and 1.49 Å", "C13": "2 H at 1.09 and 1.10 Å (108° apart) and 2 C at 1.49 and 1.54 Å (C–C–C 103°)", "H1, H2, H3, H4, H5, H6, H7, H8, H10, H11, H12, H13, H14, H15, H17 and H18": "1 C at 1.08 to 1.10 Å", "H9": "1 N at 1.00 Å", "H16": "1 N at 1.03 Å, facing 1 N at 1.92 Å (N–H···N 179°)", "N1, N2, N5 and N7": "2 C at 1.32 to 1.38 Å (105 to 115° apart)", "N3": "3 C (1 at 1.35, 1 at 1.37 and 1 at 1.44 Å)", "N4": "2 H at 1.00 and 1.03 Å (118° apart) and 1 C at 1.34 Å", "N6": "2 C at 1.36 and 1.51 Å and 1 N at 1.39 Å", "N8": "1 C at 1.29 Å and 1 N at 1.39 Å (C–N–N 108°)"}, "lowest_mixture_of_other_formulas": [{"formula": "NH3", "space_group": "P2_13", "share_of_atoms": 0.513, "formation_energy_eV_per_atom": -0.365, "structure_is_from": "the Materials Project"}, {"formula": "C", "share_of_atoms": 0.295}, {"formula": "C3H6N6", "space_group": "P2_1/c", "share_of_atoms": 0.192, "formation_energy_eV_per_atom": -0.23}], "energy_above_that_mixture_meV_per_atom": 164}, "structure": {"cell": {"a": 8.113, "b": 9.352, "c": 9.512, "alpha": 94.07, "beta": 104.75, "gamma": 105.96}, "sites": [["C", "2i", 0.0249, 0.4869, 0.2199], ["C", "2i", 0.1338, 0.9761, 0.7473], ["C", "2i", 0.2048, 0.946, 0.1361], ["C", "2i", 0.2152, 0.4581, 0.9121], ["C", "2i", 0.2239, 0.5351, 0.2935], ["C", "2i", 0.2443, 0.4421, 0.5358], ["C", "2i", 0.2465, 0.6848, 0.8352], ["C", "2i", 0.2496, 0.8574, 0.563], ["C", "2i", 0.2896, 0.9284, 0.7223], ["C", "2i", 0.3011, 0.3283, 0.5939], ["C", "2i", 0.3442, 0.3282, 0.3812], ["C", "2i", 0.3997, 0.0133, 0.1649], ["C", "2i", 0.4646, 0.0597, 0.7656], ["H", "2i", 0.0106, 0.8827, 0.7154], ["H", "2i", 0.1154, 0.0641, 0.6806], ["H", "2i", 0.1284, 0.7612, 0.5319], ["H", "2i", 0.1336, 0.0247, 0.0951], ["H", "2i", 0.163, 0.0221, 0.8625], ["H", "2i", 0.155, 0.8416, 0.0578], ["H", "2i", 0.1736, 0.9145, 0.237], ["H", "2i", 0.1874, 0.5222, 0.5763], ["H", "2i", 0.2019, 0.2571, 0.9781], ["H", "2i", 0.2294, 0.9421, 0.4925], ["H", "2i", 0.2675, 0.6521, 0.3457], ["H", "2i", 0.2939, 0.5297, 0.2101], ["H", "2i", 0.3031, 0.2957, 0.7007], ["H", "2i", 0.3631, 0.8232, 0.5473], ["H", "2i", 0.3801, 0.3038, 0.2823], ["H", "2i", 0.4202, 0.3769, 0.0221], ["H", "2i", 0.4639, 0.1481, 0.8479], ["H", "2i", 0.4894, 0.1115, 0.6706], ["N", "2i", 0.0365, 0.4114, 0.8483], ["N", "2i", 0.0695, 0.6499, 0.7692], ["N", "2i", 0.2747, 0.4419, 0.4005], ["N", "2i", 0.2851, 0.3603, 0.9829], ["N", "2i", 0.3266, 0.5935, 0.9093], ["N", "2i", 0.3475, 0.8231, 0.824], ["N", "2i", 0.3633, 0.2573, 0.4964], ["N", "2i", 0.4673, 0.1424, 0.1301]], "relaxed_in": "r²SCAN+rVV10", "before_relaxation": {"source": "a measured one from the Crystallography Open Database", "space_group": "P-1", "cell": {"a": 8.249, "b": 9.456, "c": 9.705, "alpha": 93.22, "beta": 105.34, "gamma": 106.19}, "sites": [["C", "2i", 0.0208, 0.485, 0.2202], ["C", "2i", 0.1376, 0.9731, 0.7461], ["C", "2i", 0.2081, 0.9497, 0.1392], ["C", "2i", 0.216, 0.4589, 0.9108], ["C", "2i", 0.2186, 0.5319, 0.2917], ["C", "2i", 0.2429, 0.4405, 0.533], ["C", "2i", 0.2481, 0.6835, 0.8329], ["C", "2i", 0.2498, 0.857, 0.5647], ["C", "2i", 0.2912, 0.9261, 0.7216], ["C", "2i", 0.3016, 0.3308, 0.5924], ["C", "2i", 0.3408, 0.329, 0.3837], ["C", "2i", 0.4015, 0.0179, 0.1671], ["C", "2i", 0.4641, 0.0558, 0.7647], ["H", "2i", 0.029, 0.8896, 0.7166], ["H", "2i", 0.1239, 0.0538, 0.6864], ["H", "2i", 0.143, 0.7707, 0.5389], ["H", "2i", 0.145, 0.018, 0.097], ["H", "2i", 0.1624, 0.0129, 0.8484], ["H", "2i", 0.165, 0.8532, 0.0754], ["H", "2i", 0.181, 0.926, 0.229], ["H", "2i", 0.192, 0.5101, 0.5665], ["H", "2i", 0.213, 0.272, 0.9791], ["H", "2i", 0.231, 0.933, 0.5028], ["H", "2i", 0.258, 0.6356, 0.336], ["H", "2i", 0.2778, 0.5253, 0.2184], ["H", "2i", 0.308, 0.3024, 0.6889], ["H", "2i", 0.35, 0.828, 0.5501], ["H", "2i", 0.3715, 0.3085, 0.2979], ["H", "2i", 0.402, 0.376, 0.0164], ["H", "2i", 0.464, 0.1338, 0.838], ["H", "2i", 0.486, 0.1052, 0.6814], ["N", "2i", 0.0386, 0.4132, 0.849], ["N", "2i", 0.0725, 0.6497, 0.7668], ["N", "2i", 0.2699, 0.4399, 0.3991], ["N", "2i", 0.2849, 0.3614, 0.9817], ["N", "2i", 0.327, 0.5923, 0.907], ["N", "2i", 0.3478, 0.821, 0.8223], ["N", "2i", 0.3635, 0.26, 0.4985], ["N", "2i", 0.4669, 0.1459, 0.1325]]}}, "measured": ["Measured at 110 K: a = 8.249 Å, b = 9.456 Å, c = 9.705 Å, α = 93.22°, β = 105.34° and γ = 106.19° (Acta Crystallographica C, 2003; COD 2013576). The relaxed volume is 4.5% smaller. In the measured cell, the relaxed fractional coordinates put every atom but H within 0.06 Å of its measured place, and every H within 0.20 Å. A measured place of H is often rough, above all where it was found with X-rays, which hardly see H and put it too near the atom that it is bonded to."], "notes_on_the_results": {"notes": ["DFT reaches this structure both by itself and after a learned potential has taken the relaxation's first steps. No distortion of lower symmetry was looked for, except any that an order of spins or orbitals brings, so the crystal may be unstable against one.", "The strongest bonds, judged by their lengths, form separate C₁₃H₁₈N₈ groups, and the shortest contact between those is H–N at 1.92 Å. Between atoms other than H it is N–N at 2.95 Å.", "No moments survive from a start with parallel spins.", "The band gap is indirect, from the zone-boundary point k = (−0.5, 0.5, 0.5) to the zone-boundary point k = (0, 0.5, −0.5). The least direct gap lies at the zone-boundary point k = (0, 0.5, −0.5). Here k is in the reciprocal axes of the conventional cell."]}, "run_times": {"relaxation_and_ground_state": ["The learned potential PET-MAD, first guess at the structure, which DFT may not use (78 atoms): 1.9 min on 4 vCPUs (AMD EPYC).", "r²SCAN+rVV10 single point, 2 runs (78 atoms, 18 k-points, spin-polarised): 12 to 13 s each on 16 vCPUs (AMD EPYC).", "r²SCAN+rVV10 relaxation, 3 runs (78 atoms): from 15 s (12 k-points, 11 steps) to 29 s (18 k-points, 14 steps) on 16 vCPUs (AMD EPYC), summing to 62 s.", "r²SCAN+rVV10 single point with band energies, 3 runs (78 atoms, 18 k-points): from 15 s (bands at 15 k-points) to 57 s (bands at 69 k-points) on 16 vCPUs, summing to 89 s.", "Together these used 54 vCPU-minutes."]}}